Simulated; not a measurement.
{"reaction": "Co(iPr-fmd)3 → Co(iPr-fmd)2 + iPr-fmd", "what": "Loss of iPr-fmd from tris(N,N'-diisopropylformamidinato)cobalt as a radical, in the gas", "ligands": {"iPr-fmd": "N,N'-diisopropylformamidinato"}, "about": "Each species is calculated as one uncharged molecule in vacuum, in its lowest form found, whatever its form in a real solid, liquid or vapour. Molecules are chosen to fill series, and some have never been made.", "series": ["Loss of iPr-fmd from M(iPr-fmd)3 as a radical, in the gas", "Loss of X from CoX3 as a radical, in the gas"], "method": {"program": "The DFT code, in Gaussian basis sets, with all electrons and scalar relativity (X2C).", "structures": "Shapes, conformers and spins were searched with the learned potential OrbMol-v2. The lowest few of each spin were then relaxed in PBE0-D3(BJ), which also gave the harmonic vibrations. That used x2c-TZVPPall on C and H, and the energies' basis on other atoms.", "energies": "Single points on those structures, each with a search for lower electronic states, in x2c-TZVPPall (quadruple zeta from K on) with added diffuse functions, and with no counterpoise correction. Open shells are unrestricted, and so is a singlet where that lowers it. Each species has the spin that is lowest in ωB97M-V, which is the main method. ωB97M(2) is a double hybrid. Its second-order term can fail badly for a partly filled d shell, above all in the first row.", "thermal_terms": "An ideal gas at 1 bar, of rigid rotors with PBE0-D3(BJ)'s unscaled harmonic vibrations. The entropy of modes under about 100 cm⁻¹ is damped by Grimme's formula. Only one conformer counts, so entropies and free energies of floppy molecules are rough. All the methods share these terms, and the spin–orbit shift.", "charges_and_bond_orders": "Intrinsic charges and spin populations come from the DFT code's own form of intrinsic atomic orbitals, and bond orders are Wiberg–Mayer indices in similar orbitals.", "spin_orbit_coupling": "Only degenerate radicals' first-order lowering is counted, from their PBE0 orbitals, or for a free atom from the DFT code's built-in PBE atom."}, "check_against_measurements": "This reaction counts as unchecked, as the check had too few cases like it. On 30 measured transition metals' bond enthalpies (nearly all to F, Cl or methyl, and none of them to Zr or Hf), ωB97M-V is off by a mean of 18 kJ/mol (4.8%), and passes the marks that were set beforehand.", "check_of_the_search": "Of 139 random reactions that were searched again, with 2.5 times the effort and other random starts, 0 of 263 species and 2 of 32 saddles came out over 4 kJ/mol lower. The largest fall in a barrier was 41 kJ/mol (13%). The reaction enthalpies moved by a mean of 0.1 kJ/mol (0.04%). That leaves out 1 whose repeat hadn't ended.", "doubts": ["Some of these results are doubtful; see the notes after them."], "products_less_reactants": {"enthalpy_at_298_K_kJ_per_mol": {"ωB97M-V": 163.6, "PBE0-D3(BJ)": 138.1, "r²SCAN-D4": 199.9, "ωB97M(2)": 248.2}, "agreement": "The 4 values agree on its sign. They span 110 kJ/mol, or 67% of ωB97M-V's.", "its_parts_kJ_per_mol": {"ωB97M-V electronic energy": 179.3, "spin–orbit shift": 0.0, "PBE0-D3(BJ) zero-point energy": -22.3, "heating to 298 K": 6.5}, "PBE0-D3(BJ)_entropy_at_298_K_J_per_mol_K": 290, "ωB97M-V_Gibbs_energy_at_1_bar_kJ_per_mol": {"298 K": 77, "500 K": 21, "700 K": -34}, "D3(BJ)_dispersion's_part_of_PBE0's_value_kJ_per_mol": 76.1}, "the_broken_bond_in_PBE0-D3(BJ)": {"ligand": "iPr-fmd", "binds": "by 2 of its 2 possible donor atoms", "distances_Å": {"Co–N": [1.955, 1.97]}, "sum_of_those_bonds'_orders": 0.83, "ligand's_intrinsic_charge_e": -0.41, "ligand's_Bader_charge_e": -0.46, "electronic_energy_to_part_the_unrelaxed_fragments_kJ_per_mol": 297, "their_relaxation_afterwards_kJ_per_mol": {"the rest": -112, "the ligand": -32}}, "ceilings_on_the_rate": {"method": "A rough ceiling, as no path was searched: the equilibrium constant, times the rate at which the two products would rejoin if every collision of hard spheres 5 Å across did so, and at most kT/h. A barrier to rejoining, a change of spin or the need to line up makes the real rate lower, perhaps by powers of ten. It's the forward rate alone, in the high-pressure limit, so a small molecule at a reactor's pressure can be far slower, and a surface far faster. The rates aren't checked against measurements, and an error of 10 kJ/mol changes one 8-fold at 300 °C. The methods share their entropies, whose error can be tenfold too, and isn't in the spread.", "200 °C": {"log10_of_the_rate_per_s": {"ωB97M-V": 6.5, "PBE0-D3(BJ)": 9.3, "r²SCAN-D4": 2.5, "ωB97M(2)": -2.9}, "spread_across_methods_in_powers_of_ten": 12.2, "in_ωB97M-V": {"set_by": "the products' parting", "ΔH_kJ_per_mol": 163, "log10_of_the_prefactor_of_exp(−ΔH/RT)_per_s": 24.4}}, "300 °C": {"log10_of_the_rate_per_s": {"ωB97M-V": 9.5, "PBE0-D3(BJ)": 11.8, "r²SCAN-D4": 6.2, "ωB97M(2)": 1.8}, "spread_across_methods_in_powers_of_ten": 10.0, "in_ωB97M-V": {"set_by": "the products' parting", "ΔH_kJ_per_mol": 162, "log10_of_the_prefactor_of_exp(−ΔH/RT)_per_s": 24.2}}, "400 °C": {"log10_of_the_rate_per_s": {"ωB97M-V": 11.6, "PBE0-D3(BJ)": 13.1, "r²SCAN-D4": 8.8, "ωB97M(2)": 5.0}, "spread_across_methods_in_powers_of_ten": 8.1, "at the cap that kT/h sets": ["PBE0-D3(BJ)"], "in_ωB97M-V": {"set_by": "the products' parting", "ΔH_kJ_per_mol": 161, "log10_of_the_prefactor_of_exp(−ΔH/RT)_per_s": 24.1}}}, "species": [{"species": "Co(iPr-fmd)3", "name": "tris(N,N'-diisopropylformamidinato)cobalt", "formula": "C21H45CoN6", "spin": "singlet", "spins_tried": ["singlet", "triplet", "quintet"], "starts_relaxed": {"by the learned potential": 110, "by DFT, until clearly higher": 6}, "in_PBE0-D3(BJ)": {"bonds_to_the_centre": [{"ligand": "iPr-fmd", "count": 1, "binds": "by 2 of its 2 possible donor atoms", "distances_Å": {"Co–N": [1.955, 1.97]}, "sum_of_those_bonds'_orders": 0.83, "ligand's_intrinsic_charge_e": -0.41}, {"ligand": "iPr-fmd", "count": 1, "binds": "by 2 of its 2 possible donor atoms", "distances_Å": {"Co–N": [1.945, 1.966]}, "sum_of_those_bonds'_orders": 0.84, "ligand's_intrinsic_charge_e": -0.4}, {"ligand": "iPr-fmd", "count": 1, "binds": "by 2 of its 2 possible donor atoms", "distances_Å": {"Co–N": [1.942, 1.944]}, "sum_of_those_bonds'_orders": 0.87, "ligand's_intrinsic_charge_e": -0.37}], "angles_degrees": {"N–Co–N": [67, 92, 94, 95, 99, 100, 101, 102, 162, 163, 164]}, "centre's_charge_e": {"intrinsic": 1.17, "Bader": 1.34}, "dipole_moment_D": 0.65, "highest_filled_level_eV": -5.31, "orbital_gap_eV": 4.89, "zero_point_energy_kJ_per_mol": 1714.8, "entropy_at_298_K_J_per_mol_K": 860, "strongest_harmonic_infrared_bands_[cm⁻¹,km/mol]": [[1282, 213], [1660, 467], [1669, 738], [3045, 199], [3127, 245]], "atoms_Å": "Co 0.000 0.000 0.000; C 1.290 -2.308 -2.745; C 0.180 -2.725 -1.792; C -1.161 -2.783 -2.511; N 0.131 -1.855 -0.649; C 0.143 -2.285 0.584; N 0.078 -1.310 1.450; C 0.070 -1.502 2.874; C -1.118 -0.800 3.514; C 1.374 -1.041 3.510; H 1.127 -1.282 -3.075; H 1.316 -2.958 -3.622; H 2.260 -2.351 -2.250; H 0.407 -3.737 -1.423; H -1.948 -3.124 -1.836; H -1.117 -3.465 -3.363; H -1.434 -1.794 -2.879; H 0.202 -3.348 0.863; H -0.029 -2.583 3.055; H -2.056 -1.178 3.109; H -1.119 -0.949 4.596; H -1.067 0.270 3.308; H 1.371 -1.232 4.586; H 1.508 0.031 3.356; H 2.227 -1.560 3.069; C -1.100 0.953 -3.568; C -0.182 1.804 -2.705; C -0.924 3.042 -2.212; N 0.378 1.033 -1.630; C 1.651 1.061 -1.318; N 1.893 0.386 -0.225; C 3.168 0.165 0.399; C 3.651 -1.265 0.189; C 4.227 1.164 -0.042; H -1.521 1.540 -4.386; H -0.565 0.103 -3.992; H -1.925 0.570 -2.963; H 0.656 2.146 -3.332; H -1.782 2.750 -1.603; H -1.291 3.633 -3.054; H -0.274 3.673 -1.605; H 2.402 1.595 -1.910; H 3.017 0.296 1.476; H 2.876 -1.974 0.476; H 3.894 -1.434 -0.863; H 4.546 -1.463 0.784; H 4.475 1.044 -1.099; H 5.144 1.007 0.528; H 3.895 2.191 0.120; C -4.328 0.579 -0.358; C -3.154 -0.387 -0.343; C -3.483 -1.628 0.476; N -1.929 0.217 0.103; C -1.784 1.374 0.690; N -0.519 1.604 0.965; C 0.064 2.877 1.285; C 1.067 2.727 2.417; C -0.970 3.942 1.615; H -4.581 0.914 0.651; H -4.117 1.458 -0.971; H -5.209 0.084 -0.769; H -2.983 -0.718 -1.374; H -4.327 -2.168 0.041; H -2.623 -2.295 0.516; H -3.745 -1.349 1.500; H -2.600 2.066 0.908; H 0.625 3.220 0.403; H 1.804 1.966 2.166; H 0.562 2.426 3.339; H 1.590 3.668 2.601; H -1.635 4.142 0.773; H -1.578 3.643 2.473; H -0.468 4.876 1.872"}}, {"species": "Co(iPr-fmd)2", "name": "bis(N,N'-diisopropylformamidinato)cobalt", "formula": "C14H30CoN4", "spin": "quartet", "⟨S²⟩_in_ωB97M-V": 3.759, "spins_tried": ["doublet", "quartet"], "electronic_energies_of_other_low_spins_over_this_one_kJ_per_mol": {"doublet": {"ωB97M-V": 43.5, "PBE0-D3(BJ)": 45.0, "r²SCAN-D4": 17.2, "ωB97M(2)": -0.8}}, "starts_relaxed": {"by the learned potential": 98, "by DFT, until clearly higher": 4}, "in_PBE0-D3(BJ)": {"bonds_to_the_centre": [{"ligand": "iPr-fmd", "count": 2, "binds": "by 2 of its 2 possible donor atoms", "distances_Å": {"Co–N": [2.025, 2.026]}, "sum_of_those_bonds'_orders": 0.68, "ligand's_intrinsic_charge_e": -0.6}], "angles_degrees": {"N–Co–N": [66, 134, 135]}, "centre's_charge_e": {"intrinsic": 1.2, "Bader": 1.23}, "centre's_intrinsic_spin_population": 2.68, "dipole_moment_D": 0.01, "highest_filled_level_eV": -5.58, "orbital_gap_eV": 5.0, "zero_point_energy_kJ_per_mol": 1132.5, "entropy_at_298_K_J_per_mol_K": 709, "strongest_harmonic_infrared_bands_[cm⁻¹,km/mol]": [[1244, 204], [1373, 280], [1630, 1410], [3121, 272], [3128, 228]], "atoms_Å": "Co 0.000 0.000 0.000; C -3.051 0.808 2.291; C -1.962 1.824 1.976; C -2.457 2.862 0.979; N -0.796 1.157 1.460; C 0.372 1.190 2.057; N 1.321 0.521 1.444; C 2.670 0.442 1.938; C 3.038 -1.007 2.225; C 3.633 1.059 0.933; H -3.950 1.297 2.674; H -2.705 0.086 3.031; H -3.318 0.259 1.384; H -1.690 2.341 2.909; H -3.349 3.372 1.348; H -1.685 3.609 0.782; H -2.705 2.377 0.031; H 0.543 1.736 2.997; H 2.738 1.011 2.877; H 2.948 -1.600 1.312; H 2.367 -1.436 2.971; H 4.063 -1.090 2.591; H 4.666 0.998 1.285; H 3.388 2.108 0.755; H 3.563 0.531 -0.021; C -2.282 -3.160 0.038; C -0.955 -3.110 -0.705; C 0.116 -3.895 0.038; N -0.536 -1.745 -0.879; C -0.375 -1.189 -2.057; N 0.008 0.066 -2.025; C 0.242 0.848 -3.210; C 1.694 1.299 -3.264; C -0.701 2.042 -3.246; H -3.056 -2.625 -0.514; H -2.613 -4.190 0.191; H -2.178 -2.684 1.016; H -1.095 -3.567 -1.696; H 1.057 -3.886 -0.514; H 0.296 -3.442 1.016; H -0.188 -4.933 0.191; H -0.548 -1.732 -2.998; H 0.041 0.221 -4.093; H 2.367 0.440 -3.273; H 1.889 1.904 -4.152; H 1.929 1.900 -2.381; H -0.543 2.666 -2.362; H -0.532 2.655 -4.134; H -1.742 1.714 -3.242"}}, {"species": "iPr-fmd", "name": "the neutral radical of the N,N'-diisopropylformamidinato ligand", "formula": "C7H15N2", "smiles": "CC(C)[N]C=NC(C)C", "spin": "doublet", "⟨S²⟩_in_ωB97M-V": 0.785}], "notes_on_the_results": {"doubts": ["Without the double hybrid the functionals' values of the reaction energy still span 62 kJ/mol, and no CCSD(T) decides between them.", "The reaction energy by ωB97M(2) lies 48 kJ/mol outside the range of ωB97M-V, PBE0-D3(BJ) and r²SCAN-D4. Either side may be wrong, as where one determinant describes a species badly."]}, "run_times": ["search over shapes, conformers and spins, with the learned potential OrbMol-v2, 3 runs (24 to 73 atoms): 85 to 3,482 s each on 4 vCPUs (AMD EPYC).", "PBE0-D3(BJ) relaxations and vibrations, in the DFT code (73 atoms): 399 s on one H200.", "single points in four functionals, with PBE0's charges and bond orders, in the DFT code (73 atoms): 182 s on one H200.", "PBE0-D3(BJ) relaxations and vibrations, in the DFT code (49 atoms): 3,361 s on 32 vCPUs (Intel Xeon).", "single points in four functionals, with PBE0's charges and bond orders, in the DFT code, 2 runs (49 atoms): 858 to 860 s each on 32 vCPUs (AMD EPYC).", "PBE0-D3(BJ) relaxations and vibrations, in the DFT code (24 atoms): 159 s on 8 vCPUs (AMD EPYC).", "single points in four functionals, with PBE0's charges and bond orders, in the DFT code (24 atoms): 88 s on 8 vCPUs (AMD EPYC).", "PBE0-D3(BJ) single points of the two unrelaxed fragments, in the DFT code (49 atoms): 49 s on 32 vCPUs (AMD EPYC)."]}